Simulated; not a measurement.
{"formula": "RbPSe6", "space_group": "Pca2_1", "property": "a calculation that gave no result", "of": "a U for most anions' p and metals' d shells, and the gap", "method": {"name": "ACBN0, starting from the crystal as relaxed in r²SCAN+rVV10", "program": "Octopus 16.4", "in_general": "ACBN0 gives most anions' p shells and most metals' filled or filling d shells a U, from their Hartree–Fock energy, self-consistently in PBEsol without spin–orbit coupling. Its orbitals aren't orthogonalised, which can change gaps by 1 eV. A magnet starts from its ground state's order, and its orbitals' states aren't searched. On 67 crystals, four magnetic, our tests missed measured gaps by 0.5 eV on average, and by up to 2.4. Our own scripts read the gaps from them."}, "notes": ["Its times may leave out other runs that it had begun."], "structure": {"cell": {"a": 11.792, "b": 6.852, "c": 11.414}, "sites": [["Rb", "4a", 0.1317, 0.185, 0], ["P", "4a", 0.1659, 0.7714, 0.3091], ["Se", "4a", 0.0833, 0.6735, 0.1348], ["Se", "4a", 0.1051, 0.2559, 0.6889], ["Se", "4a", 0.1246, 0.0749, 0.3384], ["Se", "4a", 0.1297, 0.9327, 0.6098], ["Se", "4a", 0.1354, 0.5629, 0.4477], ["Se", "4a", 0.1456, 0.7352, 0.7798]], "relaxed_in": "r²SCAN+rVV10", "starting_structure": "a measured one from the Crystallography Open Database"}, "notes_on_the_results": {"notes": ["The calculation was stopped at our limit on time or memory, which doesn't show that ACBN0 fails here."]}, "run_times": {"this_calculation": ["Octopus, PBEsol ACBN0 self-consistent DFT+U ground state, unfinished (32 atoms, 2×2×2 k-mesh, 40×68×70 real-space grid): 18 min on 32 vCPUs (Intel Xeon)."]}}